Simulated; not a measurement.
{"formula": "NaAlH4", "space_group": "I4_1/a", "property": "large polarons", "method": {"name": "r²SCAN, by Fröhlich's model and Feynman's solution of it, from the band masses, the Born charges and the vibrations at Γ", "program": "dft", "known_error": "In our tests on six simple semiconductors and halides, the electrons' coupling lay within 20% of the value that follows from measurements in five (listed by Devreese, arXiv:cond-mat/0004497) and was half of it in CuCl (whose measured phonon we took from memory), and holes, edges of d or f bands and compounds of Pb, Bi or Po weren't tested."}, "notes": ["Masses are in electron masses, at the polar phonons' energy from each band edge, and α is the Fröhlich coupling. The model leaves out short-range forces, which can trap a carrier whatever its α.", "Here k is in the reciprocal vectors of the cell that is given.", "The remaining notes are on the crystal's structure and ground state.", "The gap in r²SCAN is typically 20 to 30% too narrow, by our tests."], "caution": "The crystal's structure or ground state is in some doubt; see the notes after the results.", "structure": {"origin_choice": 2, "cell": {"a": 4.957, "c": 11.052}, "sites": [["Na", "4a", 0, 0.25, 0.125], ["Al", "4b", 0, 0.25, 0.625], ["H", "16f", 0.1403, 0.013, 0.7055]], "relaxed_in": "r²SCAN", "starting_structure": "a measured one from the Crystallography Open Database"}, "values": {"electron_frohlich_coupling": 2.24, "electron_polaron_binding_meV": 186, "electron_polaron_mass_m_e": 0.91, "hole_frohlich_coupling": 5.53, "hole_polaron_binding_meV": null, "hole_polaron_mass_m_e": null, "mean_longitudinal_polar_phonon_meV": 80}, "ground_state": {"method": "r²SCAN", "program": "dft", "energy_above_hull_meV_per_atom": 0, "magnetic_order": "none"}, "notes_on_the_results": {"notes": ["ε∞ is 3.03 and ε₀ is 8.48, and 1/ε∞ − 1/ε₀, as a mean over directions, is 0.211. The longitudinal polar modes that screen most lie between 26 and 221 meV. One mean stands for them only roughly.", "Electrons, at a point near k = (0, 0, 0.34): the conductivity mass is 0.58, and α uses ⟨√m⟩² = 0.59. Summed over the polar modes, α is 2.24, and with a mean phonon of 80 meV the length √(ħ/2mω) is 9.0 Å. The polaron is bound by 186 meV, and its mass is 0.91. Another valley at a point near k = (0.4, 0.38, 0), 0.14 eV further from the gap, is left out.", "Holes, at a point near k = (0.23, 0.07, 0.01): the conductivity mass is 3.3, and α uses ⟨√m⟩² = 3.6. Summed over the polar modes, α is 5.53, and with a mean phonon of 80 meV the length √(ħ/2mω) is 3.6 Å. The polaron is bound by 491 meV, and its mass is 21. The polaron's binding and mass count as no value, since so strongly coupled a carrier may well trap itself and hop, which a large polaron's model doesn't describe. Another valley at the zone-boundary point k = (0, 0, 1), 0.07 eV further from the gap, is left out.", "The remaining notes are on the crystal's structure and ground state.", "Its volume ends 5% smaller than in the measured structure from which it began, which is beyond the usual error.", "Only estimates put some other structures of this formula higher, so one may still be lower. They rest partly on a stored DFT result in the DFT code's r²SCAN, and partly on structures that a learned potential relaxed, and DFT didn't."]}, "run_times": {"this_property": ["r²SCAN DFPT Γ-point phonons, permittivity and Born charges with their ground state (12 atoms, 75 k-points, further k-points of its own for the field's response): 28 s on 16 vCPUs (Intel Xeon).", "r²SCAN single point with band energies, 9 runs (12 atoms, 75 k-points): from 4 s (bands at 1 k-point) to 10 s (bands at 99 k-points) on 4 vCPUs (AMD EPYC), summing to 44 s.", "r²SCAN single point with band energies (12 atoms, 75 k-points, bands at 393 k-points): 6 s on 16 vCPUs (AMD EPYC).", "Together these used 12 vCPU-minutes."]}}